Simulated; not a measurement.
{"formula": "AgPN2", "space_group": "I-42d", "property": "Seebeck coefficient against doping and temperature", "of": {"carriers": "holes"}, "method": {"name": "Boltzmann equation at a constant relaxation time, on HSE06's bands with spin–orbit coupling, as our own script fitted them to its levels and r²SCAN's", "program": "The DFT code and BoltzTraP2 26.3.1", "known_error": "In our only tests with gaps over 1 eV in r²SCAN, on three oxides and TiCoSb, whose gaps reach 2.2 eV, it fell short of all 14 measured coefficients, typically by a third."}, "notes": ["BoltzTraP2 interpolated the bands from 211 k-points that symmetry leaves distinct, and misses further points near the edges by about 1 meV.", "Each mass is that of one parabolic band with as many holes and the same conductivity or Seebeck coefficient.", "The values without an axis are for grains of all orientations side by side.", "While one sign of carrier conducts, the coefficient depends on how the relaxation time changes with energy, and not on its length. The second set of values has scattering in proportion to the density of states, which in doped crystals missed measurements by more, nearly always falling short, and sometimes had the wrong sign.", "Doping only moves the Fermi level in the static crystal's bands, which is crude at 10²¹ per cm³. Phonon drag and polarons are left out, and whether the crystal can be so doped or so heated isn't calculated.", "The remaining notes are on the crystal's structure and ground state.", "The gap in r²SCAN is typically 20 to 30% too narrow, by our tests."], "caution": "Some of these results are doubtful; see the notes after them.", "structure": {"cell": {"a": 4.868, "c": 7.447}, "sites": [["Ag", "4a", 0, 0, 0], ["P", "4b", 0, 0, 0.5], ["N", "8d", 0.3785, 0.25, 0.125]], "relaxed_in": "r²SCAN", "starting_structure": "a calculated one from the Alexandria database"}, "values": {"net_doping_per_cm3": [1e+18, 1e+19, 1e+20, 1e+21], "seebeck_coefficient_microvolt_per_K": {"300 K": [604, 407, 222, 113], "600 K": [750, 552, 358, 190], "900 K": [823, 624, 428, 240]}, "seebeck_coefficient_with_scattering_by_density_of_states_microvolt_per_K": {"300 K": [531, 334, 147, 3], "600 K": [636, 438, 244, 74], "900 K": [712, 514, 317, 135]}, "seebeck_coefficient_by_axis_microvolt_per_K": {"a": {"300 K": [609, 412, 228, 117], "600 K": [758, 560, 367, 198], "900 K": [832, 634, 437, 249]}, "c": {"300 K": [595, 398, 212, 104], "600 K": [730, 532, 338, 170], "900 K": [797, 599, 402, 214]}}, "conductivity_over_relaxation_time_1e18_per_ohm_m_s": {"300 K": [0.021, 0.21, 2.1, 17], "600 K": [0.016, 0.16, 1.6, 14], "900 K": [0.012, 0.12, 1.2, 11]}, "conductivity_over_relaxation_time_by_axis_1e18_per_ohm_m_s": {"a": {"300 K": [0.021, 0.21, 2.1, 18], "600 K": [0.017, 0.17, 1.7, 15], "900 K": [0.013, 0.13, 1.3, 12]}, "c": {"300 K": [0.022, 0.22, 2.1, 15], "600 K": [0.015, 0.15, 1.4, 12], "900 K": [0.0099, 0.099, 0.98, 8.7]}}, "fermi_level_below_the_valence_band_top_eV": {"300 K": [-0.11, -0.05, 0.02, 0.12], "600 K": [-0.3, -0.19, -0.06, 0.08], "900 K": [-0.53, -0.36, -0.18, 0.02]}, "conductivity_mass_in_electron_masses": {"300 K": [1.3, 1.3, 1.3, 1.6], "600 K": [1.7, 1.8, 1.8, 2.0], "900 K": [2.3, 2.3, 2.3, 2.5]}, "seebeck_mass_in_electron_masses": {"300 K": [2.4, 2.4, 2.5, 4.2], "600 K": [3.6, 3.7, 3.7, 4.4], "900 K": [4.3, 4.3, 4.3, 4.5]}, "highest_power_factor_over_relaxation_time_1e10_W_per_m_K2_s": {"300 K": 22, "600 K": 50, "900 K": 64}, "doping_at_that_power_factor_per_cm3": {"300 K": 1e+21, "600 K": 1e+21, "900 K": 1e+21}, "seebeck_coefficient_at_that_power_factor_microvolt_per_K": {"300 K": 113, "600 K": 190, "900 K": 240}, "gap_of_these_bands_eV": 3.3}, "ground_state": {"method": "r²SCAN", "program": "dft", "energy_above_hull_meV_per_atom": 114, "magnetic_order": "none"}, "notes_on_the_results": {"notes": ["The bands are r²SCAN's, corrected by a fit to HSE06's own levels at 51 k-points. Near the edges the fit misses a point that is left out of it by about 2 meV, on average.", "The bands have a gap of 3.30 eV, against a gap of 2.31 eV in r²SCAN with spin–orbit coupling.", "Within 0.3 eV of their top, the valence bands have maxima at a point near k = (0.38, 0.37, 0) (4 valleys, in one spin–orbit branch), at a point near k = (0.39, 0.39, 0) (4 valleys, in one spin–orbit branch, 0.10 eV lower), at the zone-boundary point k = (0.5, 0, 0.5) (4 valleys, 0.14 eV lower), at a point near k = (0.7, 0, 0.01) (4 valleys, in one spin–orbit branch, 0.23 eV lower) and further off at other points. Here k is in the reciprocal axes of the conventional cell. Valleys with a barrier of under 15 meV between them count as one. Where the coupling parts the spins, a valley that is named for a point may lie beside it.", "The highest power factor is sought among the dopings of 10¹⁷ to 10²¹ per cm³ that give the coefficient the carriers' own sign, and leave the Fermi level within 0.5 eV of the gap. At 300, 600 and 900 K it is still rising at one of those limits."]}, "run_times": {"this_property": ["r²SCAN+SOC single point with band energies, 2 runs (8 atoms, 5×5×5 k-mesh): 10 s (bands at 50 k-points) and 18 s (bands at 166 k-points) on 16 vCPUs (AMD EPYC).", "r²SCAN+SOC single point with band energies, 4 runs (8 atoms, 5×5×5 k-mesh): from 9 s (bands at 3 k-points) to 14 s (bands at 20 k-points) on 4 vCPUs (AMD EPYC), summing to 47 s.", "Gaussian-process model of a hybrid's correction to the bands, 3 runs: 1 to 2 s each on 4 vCPUs (AMD EPYC), summing to 4 s.", "HSE06+SOC single point with band energies, 2 runs (8 atoms, 75 k-points, light settings): 38 s (bands at 22 k-points) and 44 s (bands at 17 k-points) on 16 vCPUs (AMD EPYC).", "BoltzTraP2, band interpolation and Boltzmann transport (8 atoms, 12 bands, 211 irreducible k-points): 8 s on 4 vCPUs (AMD EPYC).", "BoltzTraP2, band interpolation and search for valleys (8 atoms, 12 bands, 211 irreducible k-points): 4 s on 4 vCPUs (AMD EPYC).", "Together these used 34 vCPU-minutes."]}}